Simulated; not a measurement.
{"formula": "CaMn7O12", "space_group": "Im-3", "property": "pair of antisites", "of": {"defect": "Ca and Mn on each other's sites", "charge": 0}, "method": {"name": "r²SCAN+U (U = 1.7 eV on Mn) supercell, relaxed in a fixed cell", "program": "dft", "known_error": "It wasn't checked against measurement; in our tests larger cells changed it by up to 0.52 eV, and may change it by more where the two atoms aren't neighbours or leave their sites."}, "notes": ["Two nearby atoms of unlike elements, from among Ca and Mn, were exchanged in a ferromagnetic supercell of 80 atoms that repeats every 10.4 Å, and all atoms were relaxed in the fixed cell.", "An element's sites are numbered in the order in which the structure lists them.", "The remaining notes are on the crystal's structure and ground state.", "r²SCAN+U can choose the wrong magnetic order, or give one to a crystal that really has none."], "caution": "Some of these results are doubtful; see the notes after them.", "values": {"energy_to_exchange_two_nearby_atoms_eV": 2.24}, "structure": {"cell": {"a": 7.388}, "sites": [["Ca", "2a", 0, 0, 0], ["Mn", "6b", 0, 0.5, 0.5], ["Mn", "8c", 0.25, 0.25, 0.25], ["O", "24g", 0, 0.1783, 0.309]], "relaxed_in": "r²SCAN+U (U = 1.7 eV on Mn)", "starting_structure": "a calculated one from the Materials Project"}, "ground_state": {"method": "r²SCAN+U", "program": "dft", "energy_above_hull_meV_per_atom": 0, "magnetic_order": "ferromagnetic", "kind_of_order_is_decided_in_this_method": false}, "notes_on_the_results": {"notes": ["The cheapest pair is Ca–Mn1 (3.69 Å), whose exchange takes 2.24 eV.", "The mean distance to the atoms that were nearest to each site goes from 2.64 to 2.63 Å with Mn on Ca's site (12 O, which end at 2.19 to 2.89 Å) and from 1.93 to 2.22 Å with Ca on Mn1's site (4 O). Those atoms are each site's nearest before the swap, and needn't be so afterwards. The distances that shorten by 0.4 Å or more, to under 3.6 Å, are 2 Mn–O from 2.64 to 2.19 Å.", "The exchanged atoms' moments: Mn −4.3 μB, against +3.5 on its own site. Each is counted in a sphere whose size follows the atom's shortest bond, so part of a change can come from that. It changes the crystal's net moment by −10.00 μB.", "With a U, electrons can settle in several states. Those beside the swap weren't fully searched, and no start moved an electron between atoms, so a lower state may have been missed.", "A learned potential (PET-OMat) gave DFT its first guesses, and found no other low minimum by pushing the atoms around this pair, leaving aside any in which it goes back. Also relaxed: Ca–Mn2 (3.20 Å), 0.81 eV higher. That comparison is only on the relaxation's coarser k-points.", "The remaining notes are on the crystal's structure and ground state.", "The Mn ions lie on a symmetry axis and, by a rough count from the net moment, may have their d level partly filled, and no run started from a Jahn–Teller distortion that alternates from ion to ion. So r²SCAN+U could have missed a gap that needs such a distortion, or an order of the orbitals or charges.", "The ground state's Fermi level lies about 1.0 eV above a gap of about 0.5 eV, with 3 electrons between them for every 20 atoms.", "The crystal comes out as a metal with its U, which suits insulators: a U favours moments, and an order of charges or orbitals that would open a gap can be missed."]}, "run_times": {"this_property": ["The learned potential PET-OMat, relaxations of a supercell with an antisite pair (80 atoms, 2 defect positions): 44 s on 16 vCPUs (Intel Xeon).", "r²SCAN+U relaxation in a fixed cell, 5 runs (80 atoms, 3×3×3 k-mesh, spin-polarised): from 72 s (3 steps) to 2.3 min (6 steps) on 16 vCPUs (AMD EPYC), summing to 9.5 min.", "r²SCAN+U single point, 4 runs (spin-polarised): from 30 s (20 atoms, 864 k-points) to 6.9 min (80 atoms, 6×6×6 k-mesh) on 16 vCPUs, summing to 9.5 min.", "r²SCAN+U single point (20 atoms, 108 k-points, spin-polarised): 17 s on 4 vCPUs (AMD EPYC).", "Together these used 5.3 vCPU-hours.", "Its runs, timed or not, include those on the perfect crystal."]}}